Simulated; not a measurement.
{"formula": "AgGaSeS", "space_group": "I2_12_12_1", "property": "thermal expansion", "method": {"name": "the quasi-harmonic approximation to first order (Grüneisen's relation), by finite displacements in r²SCAN", "program": "The DFT code for the forces and stresses, with our own scripts for the phonons and their sums", "known_error": "In our test of r²SCAN on 31 insulators without moments, mostly simple and all bonded in three dimensions, the mean coefficient near 300 K was typically 9% from the measured one, and nine in ten were within 20%, while the seven whose axes were compared, all uniaxial, were typically 1 × 10⁻⁶/K off along an axis and 4 at worst, which a crystal that expands more may exceed."}, "notes": ["The phonons are frozen waves at 6 special wavevectors, in supercells of up to 32 atoms, with the crystal pulled and pushed by up to 0.8%.", "The modes and the stiffness are kept as at 0 K, so above 300 K a real crystal's coefficient usually rises further than these do.", "The full quasi-harmonic approximation, which lets the crystal soften as it swells and here, as a simplification, takes each frequency as a straight line in the strain, tends to overshoot in insulators.", "The listed modes are at the volume of 0 K, and their Grüneisen parameters are for pressure from all sides. A single mode's is less sure than a group's, above all at a low frequency.", "Left out are defects, melting and other changes of phase, and any anharmonicity beyond the modes' shift with strain.", "A mean coefficient is over the directions, and at one temperature unless a range is named. The bulk moduli are Reuss's bound. Those at 0 and 300 K are the static lattice's at those temperatures' volumes, so they have only the softening that comes from swelling. The modes are grouped by frequency, and their Grüneisen parameters are weighted by heat capacity. Those, the thermal pressures and any compliances are at the volume of 0 K with zero-point motion, and the mean coefficient is the thermal pressure over three times the modulus there.", "Wavevectors q are in the reciprocal axes of the conventional cell.", "The remaining notes are on the crystal's structure and ground state.", "r²SCAN puts Cu's and Ag's filled d levels too high, so such a compound's gap is typically 0.6 to 1.1 eV too narrow, and can close."], "caution": "Some of these results are doubtful; see the notes after them.", "values": {"mean_linear_expansion_at_300_K_1e-6_per_K": 6.3, "expansion_by_axis_at_300_K_1e-6_per_K": {"a": 8.0, "b": 18.7, "c": -7.8}, "thermal_pressure_by_axis_at_300_K_MPa_per_K": {"a": 1.2, "b": 1.6, "c": 0.88}, "compliances_at_0_K_per_TPa": {"S11": 29.8, "S22": 25.4, "S33": 34.0, "S12": -9.2, "S13": -13.9, "S23": -13.1}, "mean_linear_expansion_by_temperature_1e-6_per_K": {"100 K": null, "200 K": 5.4, "300 K": 6.3, "400 K": 6.7, "500 K": 6.9, "700 K": 7.0, "1000 K": null, "1300 K": null}, "mean_linear_expansion_from_300_to_1000_K_1e-6_per_K": null, "fully_quasi_harmonic_expansion_at_300_K_1e-6_per_K": 6.6, "mean_gruneisen_parameter_at_300_K": 0.68, "mean_frequency_by_third_of_the_modes_cm-1": {"lowest": 53, "middle": 154, "highest": 285}, "gruneisen_parameter_by_third_of_the_modes": {"lowest": -0.6, "middle": 1.4, "highest": 1.4}, "part_of_mean_expansion_by_third_of_the_modes_1e-6_per_K": {"lowest": -1.9, "middle": 4.2, "highest": 4.0}, "thermal_pressure_at_300_K_MPa_per_K": 1.1, "zero_point_swelling_percent_of_volume": 0.43, "volume_at_300_K_Å3_per_atom": 23.25, "density_at_300_K_g_per_cm3": 5.15, "static_bulk_modulus_GPa": 61, "bulk_modulus_at_0_K_GPa": 60, "bulk_modulus_at_300_K_GPa": 59, "heat_capacity_at_constant_pressure_at_300_K_J_per_K_mol_atoms": 23.4, "specific_heat_at_300_K_J_per_g_K": 0.324, "calculated_wavevectors": [{"at": "q = (0, 1/4, 1/4)", "percent_of_zone": 12.5, "modes_as_cm-1_and_gruneisen_parameter": [[23, -7.6], [26, -3.0], [33, -0.6], [46, -0.5], [54, 0.9], [57, 1.2], [73, 0.8], [82, 0.8], [89, 0.9], [124, 0.8], [144, 1.5], [153, 1.5], [155, 1.5], [160, 0.9], [198, 1.75], [211, 1.23], [222, 1.5], [227, 1.23], [256, 1.36], [260, 1.49], [303, 1.67], [324, 1.38], [338, 1.5], [348, 1.35]]}, {"at": "q = (0, 1/4, 3/4)", "percent_of_zone": 12.5, "modes_as_cm-1_and_gruneisen_parameter": [[29, -3.6], [39, -1.1], [44, 0.2], [49, -0.1], [52, 0.1], [54, 0.3], [75, 0.0], [87, 0.0], [106, 1.1], [125, 1.2], [134, 1.3], [151, 1.6], [155, 1.7], [157, 1.3], [192, 1.54], [202, 1.69], [229, 1.51], [236, 1.09], [253, 1.52], [260, 1.23], [302, 1.69], [322, 1.36], [339, 1.51], [353, 1.3]]}, {"at": "q = (1/4, 1/4, 1/2)", "percent_of_zone": 25.0, "modes_as_cm-1_and_gruneisen_parameter": [[30, -3.1], [32, -1.9], [38, -0.9], [44, -0.5], [55, 0.1], [59, 0.9], [77, 0.7], [84, 0.3], [106, 1.0], [122, 1.0], [141, 1.6], [148, 1.4], [155, 1.2], [157, 1.4], [199, 1.55], [205, 1.62], [219, 1.37], [238, 1.24], [249, 1.53], [260, 1.28], [304, 1.66], [317, 1.44], [341, 1.45], [352, 1.34]]}, {"at": "q = (1/4, 1/4, 0)", "percent_of_zone": 12.5, "modes_as_cm-1_and_gruneisen_parameter": [[25, -7.2], [29, -1.5], [36, -0.3], [42, -0.5], [59, 0.9], [64, 0.2], [74, 0.9], [84, 0.8], [91, 1.1], [126, 0.7], [142, 1.3], [143, 1.8], [157, 1.3], [159, 1.1], [202, 1.78], [212, 1.19], [222, 1.48], [227, 1.28], [249, 1.46], [260, 1.4], [305, 1.64], [316, 1.47], [341, 1.4], [353, 1.37]]}, {"at": "q = (1/4, 1/4, 1)", "percent_of_zone": 12.5, "modes_as_cm-1_and_gruneisen_parameter": [[32, -2.9], [38, -0.9], [47, -0.5], [49, 0.3], [52, -0.1], [57, 0.9], [76, -0.1], [82, -0.1], [116, 1.0], [125, 1.2], [132, 1.3], [147, 1.5], [156, 1.5], [158, 1.4], [197, 1.42], [201, 1.83], [220, 1.38], [244, 1.21], [248, 1.56], [261, 1.21], [303, 1.67], [318, 1.4], [340, 1.49], [352, 1.32]]}, {"at": "q = (1/2, 1/4, 1/4)", "percent_of_zone": 25.0, "modes_as_cm-1_and_gruneisen_parameter": [[34, -2.6], [35, -1.9], [41, -0.7], [50, 0.7], [54, 0.5], [59, 0.5], [77, 0.0], [84, 0.4], [108, 1.1], [123, 1.1], [140, 1.7], [144, 1.3], [155, 1.1], [157, 1.5], [202, 1.63], [207, 1.51], [216, 1.4], [236, 1.27], [251, 1.58], [258, 1.2], [308, 1.58], [310, 1.54], [343, 1.43], [351, 1.35]]}]}, "structure": {"cell": {"a": 5.767, "b": 5.989, "c": 10.694}, "sites": [["Ag", "4c", 0, 0.25, 0.1056], ["Ga", "4c", 0, 0.25, 0.6229], ["Se", "4a", 0.2736, 0, 0.25], ["S", "4b", 0.25, 0.5467, 0]], "relaxed_in": "r²SCAN", "starting_structure": "a calculated one from the Open Quantum Materials Database"}, "ground_state": {"method": "r²SCAN", "program": "dft", "energy_above_hull_meV_per_atom": 4, "magnetic_order": "none"}, "notes_on_the_results": {"notes": ["As a check, a set that samples the zone more coarsely (4 special wavevectors, in supercells of up to 32 atoms) gives a mean coefficient of 5.7 × 10⁻⁶/K and a mean Grüneisen parameter of 0.62, both at 300 K. Along an axis the two sets' coefficients differ by up to 0.9 × 10⁻⁶/K. Both sets were chosen by the learned potentials PET-OMAD and PET-OMat, which give 2.9 and 3.5 × 10⁻⁶/K for the mean coefficient at 300 K, on structures that the potentials relaxed and DFT didn't.", "By 1000 K its length along an axis has changed by over 1.7%, beyond which this first-order theory isn't trusted. At face value, and if the crystal stays solid, its mean coefficients in 10⁻⁶/K are 7.1 at 1000 K, 7.1 at 1300 K and an average of 6.9 from 300 to 1000 K, none of which is counted as a result.", "At 100 K these wavevectors give a mean coefficient of 2.4 × 10⁻⁶/K, which may be far off and isn't counted as a result, since they stand poorly for the lowest modes.", "In the coarser set of wavevectors, the Grüneisen parameters of the groups of modes differ by up to 0.18, and their mean frequencies by up to 1%.", "Modes with a negative Grüneisen parameter, which stiffen as the crystal swells, take 2.8 × 10⁻⁶/K from the mean coefficient, which is 31% of what the rest adds. In the coarser set that share is 37%. They lie at 31 cm⁻¹ on average, with 69% of their kinetic energy on Ag.", "In DFT the crystal has no imaginary mode at the wavevectors that were calculated for these numbers, near the volume that zero-point motion gives it. It is stable throughout the zone in the learned potentials PET-OMAD and PET-OMat, on structures that the potentials relaxed and DFT didn't.", "A separate calculation of its harmonic spectrum, by frozen waves, found no imaginary mode at its own wavevectors.", "The remaining notes are on the crystal's structure and ground state.", "An estimate puts this formula's other structure higher. It rests on a stored DFT result in the DFT code's r²SCAN+rVV10, shifted by a fit to the scale of the DFT code's r²SCAN. Only the shift depends on a structure that a learned potential relaxed."]}, "run_times": {"this_property": ["The learned potential PET-OMAD, relaxation, and quasi-harmonic phonons in supercells (8-atom unit cell): 45 s on 4 vCPUs (AMD EPYC).", "The learned potential PET-MAD, relaxation, and quasi-harmonic phonons in supercells (8-atom unit cell): 57 s on 4 vCPUs (AMD EPYC).", "The learned potential PET-OMat, relaxation, and quasi-harmonic phonons in supercells (8-atom unit cell): 43 s on 4 vCPUs (AMD EPYC).", "r²SCAN single point (8 atoms, 128 k-points): 17 s on 4 vCPUs (AMD EPYC).", "r²SCAN single point, 23 runs (8 atoms, 128 k-points): 16 to 34 s each on 4 vCPUs (Intel Xeon), summing to 9.6 min.", "r²SCAN single point, 738 runs (32 atoms): from 16 s (32 k-points) to 2.4 min (36 k-points) on 16 vCPUs, summing to 10 h.", "Together these used 163 vCPU-hours."]}}